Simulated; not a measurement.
{"formula": "NdMgSi2", "space_group": "I4_1/amd", "property": "electric field gradients and quadrupole couplings", "method": {"name": "r²SCAN", "program": "our DFT code", "known_error": "In our tests on 74 crystals, 83 quadrupole couplings of various elements lay typically 10% from the measured ones, and within 25% four times in five, though small ones can be far off."}, "notes": ["The gradients are for atoms at rest. Vzz is the tensor's principal value of largest size. A coupling is the size of eQVzz/h, for the isotope's tabulated quadrupole moment Q (Stone, IAEA, INDC(NDS)-0833, 2021). A site's number counts its element's sites in the structure's order.", "In our tests on five metals of lanthanides with 4f in the core, each relaxed in both codes, our DFT code's and VASP's gradients at atoms other than the lanthanide and Pt differed by up to a quarter, and small ones and their asymmetries by more.", "Any hyperfine field from the 4f moments of Nd is left out.", "The remaining notes are on the crystal's structure and ground state.", "Nd is calculated as trivalent, with its 4f electrons held in the core, so their moment and levels are left out. Its PAW file is pslibrary's, regenerated with an added f projector that was set by agreement with VASP."], "caution": "Some of these results are doubtful; see the notes after them.", "structure": {"origin_choice": 2, "cell": {"a": 4.262, "c": 36.658}, "sites": [["Nd", "8e", 0, 0.25, 0.2975], ["Mg", "8e", 0, 0.25, 0.1249], ["Si", "8e", 0, 0.25, 0.7641], ["Si", "8e", 0, 0.25, 0.8271]], "relaxed_in": "r²SCAN", "starting_structure": "a calculated one from the Materials Project"}, "values": {"sites": {"Nd": {"Vzz_1e21_V_per_m2": null}, "Mg": {"Vzz_1e21_V_per_m2": 0.39, "asymmetry": 0.38, "Vzz_axis": "at right angles to c", "isotope": "25Mg", "quadrupole_coupling_size_MHz": 1.89, "highest_NQR_line_MHz": 0.551}, "Si1": {"Vzz_1e21_V_per_m2": 2.42, "asymmetry": 0.08}, "Si2": {"Vzz_1e21_V_per_m2": 1.98, "asymmetry": 0.26}}}, "ground_state": {"method": "r²SCAN", "program": "our DFT code", "energy_above_hull_meV_per_atom": 0, "magnetic_order_without_4f_moments": "none"}, "notes_on_the_results": {"notes": ["In 10²¹ V/m², Vzz comes out as −1.02 (asymmetry 0.83) at Nd. That isn't given as a value, since the 4f electrons are frozen as a round shell, which leaves out their own gradient.", "At Si1 and Si2, a coarser mesh of k-points may change the gradient by up to a quarter, or by 0.04 × 10²¹ V/m² where it is small.", "Where the asymmetry is near 1, Vzz's sign and axis say little."]}, "run_times": {"this_property": ["Our DFT code, r²SCAN single point with electric field gradients (16 atoms, 675 k-points): 8 s on 16 vCPUs (AMD EPYC).", "Our DFT code, r²SCAN single point with electric field gradients (16 atoms, 256 k-points): 16 s on 4 vCPUs (AMD EPYC).", "Together these used 3.2 vCPU-minutes."]}}